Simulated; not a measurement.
{"step": "cyclo[C(CC)CCHCHCH]* → cyclo[C(CC)CCCHCH]* + H*", "face": "RuAl(110)", "about": "Part of a network of reactions for the thermal atomic layer deposition of RuAl on itself. The slab was cut from the crystal at rev-vdW-DF2's lattice (a = 2.993 Å), and is 6.3 Å thick, with its lowest 50% of atoms held and Al and Ru outermost. In rev-vdW-DF2 its surface energy is 42% above that of the lowest face that was tried, (100), at chemical potentials midway between those of the film's equilibria with its two neighbouring solids. In rev-vdW-DF2's tests of this slab with Cl, CO and an adatom, a finer k-mesh than the energies' moved an energy of adsorption by up to 0.007 eV (0.4%), a wider cell (where the site was the same) by 0.01 eV (0.6%), and more held layers by 0.05 eV (2.7%), where the percentages are of those energies' mean size. The clean slab has no moment in rev-vdW-DF2, but r²SCAN+rVV10 has a magnetic state that is 1 meV an atom lower, which isn't used.", "method": "Plane-wave PAW DFT in our DFT code. rev-vdW-DF2 made the structures and vibrations, from starts that learned potentials proposed, and r²SCAN+rVV10, optB88-vdW and RPBE are single points on those structures. optB88-vdW is close kin to rev-vdW-DF2, so their agreement shows little, and RPBE has no dispersion, so it binds large fragments too weakly. A star marks what is adsorbed. Each fragment is alone in its cell on a clean face, where a film that grows is crowded and rough. Energies are electronic, with no zero-point energy unless they say so. The slab is Al32Ru32, with its lowest 32 atoms held, in a cell of 1.01 nm² by 25 Å, with a dipole correction. Its k-mesh is 2×2 shifted for structures and 3×3 for energies, which are extrapolated from a Gaussian smearing of 0.2 eV. Each energy had a search for lower electronic states. rev-vdW-DF2's also tested for a magnet, and the other methods have spin only where it found one. Wavenumbers are with the slab held still, so by the reduced mass the stretch of a bond to one of its atoms is too low, by up to about half where that atom is much the lighter. Reactants and products are each at their lowest found, and apart, from runs that aren't among those timed here. Atoms count as bonded within 1.22 times the sum of their covalent radii plus 0.1 Å, and hollows of different stacking aren't told apart.", "search": "The learned potential PET-MAD began 18 scans and 40 guesses with the bonds half made, and refined the lowest, which it also tried at 24 other places. Another learned potential climbed from 32 copies of the lowest tops. DFT tried 2 of the lowest paths, and a lower one may exist. Moves between sites and conformers are taken to be faster than the step. One calculator jumped between all these structures, which is the likely cause of any warning on its trajectory's energy.", "known_errors": ["Against 15 barriers of small molecules on Ru, Rh, Ir and NiAl, derived from measurements (three are those of functionals that match molecular beams, one of them RPBE), the mean absolute error was 0.41 eV (46% of the mean size) in rev-vdW-DF2, 0.50 (55%) in r²SCAN+rVV10, 0.35 (39%) in optB88-vdW and 0.16 (18%) in RPBE. On average rev-vdW-DF2 put the 7 from the gas 0.56 eV (77%) too low, the 5 splittings on the surface 0.29 eV (31%) too low and the 3 recombinations 0.28 eV (22%) too high. In rev-vdW-DF2, 29 differences between them of over 0.2 eV (0.87 on average) were 58% off, and 86% had the right sign. So rev-vdW-DF2 missed our pass mark (0.2 eV and 25%, with differences under 50% off and 85% right in sign). RPBE met it. Trends between faces are barely tested. No measured case had a halogen, a precursor or a large ligand, or was on Mo or a silicide.", "A random 162 steps were searched again on PET-MAD alone, about three times as hard and from another seed. In rev-vdW-DF2 its top was over 0.1 eV lower (about 14% of a typical barrier) in 24, and that much higher in 11. Only 10 of the lower ones were converged saddles that lead to the products, and those were at most 0.5 eV lower.", "As a test of the program alone, VASP made r²SCAN+rVV10 single points on the same structures for 1099 steps of smaller fragments without spin. Its barriers differed from our DFT code's by a mean 0.004 eV (0.6% of their mean size), and by at most 0.03."], "outcome": "The top is a saddle that was converged on DFT's forces, with a negative curvature along its mode. DFT relaxations from its two sides gave the structures before and after it. Those could stop at 0.05 eV/Å, so either may be a shelf and no true minimum.", "top_above_the_reactants_eV": {"rev-vdW-DF2": 0.95, "r²SCAN+rVV10": 0.89, "optB88-vdW": 1.0, "RPBE": 1.09, "range": "0.20 eV, 20% of their mean size (0.11 eV without RPBE)"}, "reaction_energy_eV": {"rev-vdW-DF2": 0.09, "r²SCAN+rVV10": -0.08, "optB88-vdW": 0.17, "RPBE": 0.26, "range": "0.34 eV, 227% of their mean size (0.25 eV without RPBE)", "signs": "differ"}, "rates": {"about": "By transition-state theory, at kT/h over the highest in free energy of the top and the two sides, with no tunnelling, diffusion or count of equivalent paths. Where two fragments meet, a constant is per site, and is to be multiplied by both coverages. The adsorbate's atoms vibrate harmonically on a rigid slab, with imaginary modes and those under 50 cm⁻¹ raised to that, which understates the entropy of what is loosely bound.", "°C": [200, 300, 400], "forward": {"rev-vdW-DF2_zero_point_change_to_the_top_eV": -0.17, "rev-vdW-DF2_prefactor_over_the_top_at_300_°C_per_s": "1.0e+13", "log10_rate_constant_per_s": {"rev-vdW-DF2": [4.7, 6.2, 7.3], "r²SCAN+rVV10": [5.3, 6.7, 7.7], "optB88-vdW": [4.1, 5.8, 6.9], "RPBE": [3.1, 4.9, 6.2], "range": [2.2, 1.8, 1.5], "range_without_RPBE": [1.2, 0.9, 0.8]}}, "backward": {"rev-vdW-DF2_zero_point_change_to_the_top_eV": -0.02, "rev-vdW-DF2_prefactor_over_the_top_at_300_°C_per_s": "1.1e+13", "log10_rate_constant_per_s": {"rev-vdW-DF2": [4.1, 5.7, 6.8], "r²SCAN+rVV10": [2.9, 4.7, 6.0], "optB88-vdW": [4.4, 6.0, 7.1], "RPBE": [4.4, 5.9, 7.0], "range": [1.5, 1.3, 1.1], "range_without_RPBE": [1.5, 1.3, 1.1]}}}, "in_rev-vdW-DF2": {"apart": {"cyclo[C(CC)CCHCHCH]*": "C to 1 Al and 2 Ru; C to 1 Al and 1 Ru (×2); C to 2 Ru; C to 1 Ru (×3)", "cyclo[C(CC)CCCHCH]*": "C to 1 Al and 2 Ru (×3); C to 1 Al and 1 Ru; C to 1 Ru (×3)", "H*": "H to 2 Ru"}, "along_the_path": {"before": {"eV_against_the_top_on_the_structures_mesh": -0.65, "parting_C5–H6_Å": 1.09, "bonded": "C to 1 Al and 2 Ru (×2); C to 1 Al and 1 Ru; C to 1 Ru (×4)"}, "top": {"eV_against_the_top_on_the_structures_mesh": 0.0, "parting_C5–H6_Å": 1.58, "bonded": "C to 1 Al and 2 Ru (×2); C to 1 Al and 1 Ru; C to 1 Ru (×3); C to 2 Ru; H to 1 Ru"}, "after": {"eV_against_the_top_on_the_structures_mesh": -0.83, "parting_C5–H6_Å": 2.99, "bonded": "C to 1 Al and 2 Ru (×3); C to 1 Al and 1 Ru; C to 1 Ru (×3); H to 2 Ru"}}, "at_the_top": {"bonds_to_the_slab_Å": {"C1–Ru(s)": [1.96, 2.16], "C1–Al(s)": [2.16], "C2–Ru(s)": [2.16], "C2–Al(s)": [2.27], "C3–Ru(s)": [2.29], "C4–Al(s)": [1.98], "C4–Ru(s)": [2.22, 2.4], "C5–Ru(s)": [2.02, 2.2], "H6–Ru(s)": [1.7], "C7–Ru(s)": [2.26], "C9–Ru(s)": [2.25]}, "own_bonds_Å": {"C1–C2": 1.33, "C2–C3": 1.45, "C3–C4": 1.45, "C4–C5": 1.44, "C5–C7": 1.45, "C3–C9": 1.46, "C7–C9": 1.44}, "bader_charge_e": -2.03, "bader_charges_e": {"C1": -0.6, "C2": -0.42, "C3": -0.04, "C4": -0.67, "C5": -0.28, "C7": -0.09, "C9": -0.08}, "work_function_eV": {"clean": 4.91, "with_it": 4.43}, "d_band_centre_of_the_bonded_atoms_when_clean_eV": -0.83, "largest_move_of_a_slab_atom_Å": 0.34, "wavenumbers_cm-1": "923i 205 211 234 315 326 360 417 444 451 473 544 558 599 624 805 816 851 907 1010 1063 1147 1183 1240 1301 1316 1551 1716 3112 3128", "structure_Å": "C1 0.00 0.00 1.36; C2 0.09 1.30 1.64; C3 -0.62 2.51 1.97; C4 -0.11 3.78 1.49; C5 -1.09 4.80 1.74; H6 -0.57 6.29 1.77; C7 -2.23 4.19 2.39; H8 -3.12 4.69 2.77; C9 -1.97 2.78 2.48; H10 -2.63 2.04 2.93; Al(s) -1.24 0.92 -0.16; Ru(s) 1.53 0.86 0.09; Ru(s) -0.23 -1.49 0.10; Ru(s) -1.94 3.36 0.31; Al(s) 0.97 3.29 -0.09; Ru(s) -0.28 5.78 0.18"}}, "run_times": ["a search for a fragment's poses with the learned potential PET-MAD (74 atoms): 537 s on 16 vCPUs (AMD EPYC).", "a search for a step's saddles with the learned potential PET-MAD (74 atoms): 733 s on 16 vCPUs (Intel Xeon).", "rev-vdW-DF2 search for a saddle and its ends in our DFT code, with the learned potential PET-MAD choosing the steps (74 atoms): 425 s on 16 vCPUs (AMD EPYC).", "rev-vdW-DF2 relaxation of a slab in our DFT code (64 atoms): 22 s on 16 vCPUs (AMD EPYC).", "rev-vdW-DF2 single point on a slab in our DFT code, with a search for lower electronic states, 3 runs (64 to 74 atoms): 15 to 615 s each on 16 vCPUs (AMD EPYC, Intel Xeon).", "r²SCAN+rVV10 single point on a slab in our DFT code, with a search for lower electronic states, 2 runs (64 to 74 atoms): 78 to 202 s each on 16 vCPUs (AMD EPYC, Intel Xeon).", "optB88-vdW single point on a slab in our DFT code, with a search for lower electronic states, 2 runs (64 to 74 atoms): 29 to 69 s each on 16 vCPUs (AMD EPYC, Intel Xeon).", "RPBE single point on a slab in our DFT code, with a search for lower electronic states, 2 runs (64 to 74 atoms): 24 to 37 s each on 16 vCPUs (AMD EPYC, Intel Xeon).", "searches for saddles and their ends with a learned potential, and not DFT (74 atoms): 8 s on one shared H100.", "rev-vdW-DF2 force constants of an adsorbate by finite differences in our DFT code, 2 runs (74 atoms): 386 to 830 s each on 16 vCPUs (AMD EPYC, Intel Xeon)."]}